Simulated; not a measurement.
{"material": "amorphous Sb₄₂Se₃₅Te₂₃", "nominal_atomic_percent": {"Sb": 42.0, "Se": 35.0, "Te": 23.0}, "how_its_cells_were_made": "A learned potential (a NEP) cooled 6 melts of about 100 atoms (starting temperature 1200 K) at 0.7 to 2.1 K/ps, under 0.3 GPa, and another, PET-MAD, annealed them. VASP, in r²SCAN+rVV10 without spin, then relaxed each glass's atoms and volume at 0 K. The melts were cooled under a load, which was chosen to bring six trial glasses near their measured densities. So fast a quench leaves more disorder than a real glass has, and the composition may really crystallise or unmix.", "cell": "Number 2 of 6. One cell's values scatter about the glass's.", "atoms_in_the_cell": {"Sb": 42, "Se": 35, "Te": 23}, "structure": {"method": "A learned potential's quench, last relaxed in r²SCAN+rVV10 by our DFT code.", "cubic_cell_side_angstrom": 14.827, "positions_angstrom": {"Sb": [[8.0, 10.16, 0.31], [1.26, 4.72, 13.38], [6.28, 10.13, 8.36], [9.73, 13.75, 14.11], [3.8, 8.63, 1.89], [14.67, 9.13, 2.15], [12.81, 0.62, 10.69], [7.2, 5.54, 3.14], [8.6, 13.31, 6.64], [4.99, 5.68, 8.78], [13.32, 3.3, 9.35], [1.67, 1.7, 7.91], [13.04, 1.34, 3.44], [6.92, 4.83, 12.39], [8.54, 1.54, 9.74], [4.17, 9.04, 10.14], [13.36, 14.22, 6.86], [9.3, 1.98, 3.19], [12.21, 5.2, 2.41], [9.6, 6.72, 14.75], [13.77, 7.85, 5.95], [11.35, 10.77, 4.57], [6.52, 10.33, 4.47], [8.76, 7.37, 9.99], [10.55, 1.88, 6.71], [3.06, 1.29, 12.51], [3.4, 12.92, 10.84], [2.07, 1.37, 4.36], [4.76, 14.04, 6.9], [4.49, 4.3, 6.26], [14.04, 11.37, 11.28], [2.87, 12.22, 4.07], [1.87, 5.54, 3.74], [2.28, 8.51, 13.34], [5.75, 13.06, 14.06], [12.01, 10.53, 0.1], [12.17, 2.57, 14.46], [0.05, 13.93, 14.6], [14.75, 7.01, 10.26], [5.26, 2.72, 1.27], [7.62, 2.26, 14.41], [11.18, 10.15, 8.46]], "Se": [[9.57, 8.97, 13.41], [12.19, 6.77, 0.28], [14.04, 5.4, 4.35], [6.57, 7.28, 11.46], [2.37, 3.26, 2.56], [7.99, 12.31, 12.81], [1.95, 10.21, 0.84], [1.95, 4.88, 6.26], [0.33, 14.68, 3.09], [7.9, 0.04, 0.9], [7.97, 1.09, 6.7], [13.57, 11.52, 2.09], [4.49, 11.29, 12.56], [5.12, 10.86, 2.33], [1.13, 3.45, 9.76], [12.06, 8.23, 4.05], [12.22, 12.37, 13.03], [10.26, 3.76, 4.84], [8.41, 10.0, 9.91], [10.0, 11.62, 1.39], [13.65, 1.95, 6.56], [4.43, 11.18, 5.91], [6.56, 3.25, 10.34], [2.26, 6.34, 11.52], [1.09, 12.26, 12.83], [10.13, 3.41, 8.94], [1.44, 6.7, 0.26], [9.48, 3.6, 1.12], [13.95, 3.66, 1.24], [4.19, 1.32, 8.54], [5.72, 5.29, 1.01], [11.91, 0.46, 1.18], [9.55, 10.2, 6.45], [3.71, 3.61, 13.49], [3.32, 7.59, 8.15]], "Te": [[5.06, 6.63, 4.69], [13.41, 10.79, 6.57], [9.72, 4.99, 12.36], [11.75, 7.4, 8.34], [13.17, 5.13, 11.62], [6.58, 2.63, 3.83], [0.39, 14.42, 9.47], [14.54, 1.51, 13.09], [4.34, 14.64, 3.54], [10.04, 1.18, 12.27], [11.1, 14.09, 8.69], [1.94, 13.46, 6.5], [13.85, 8.75, 12.35], [7.31, 6.82, 7.59], [11.24, 14.24, 4.71], [7.72, 12.81, 3.96], [8.46, 8.36, 2.53], [5.06, 8.23, 14.2], [2.07, 10.84, 9.43], [5.89, 12.83, 9.31], [5.81, 0.48, 12.35], [2.81, 14.73, 0.13], [1.38, 9.06, 4.48]]}}, "density": {"method": "The volume that VASP's r²SCAN+rVV10 gave after the learned potential's quench.", "known_error": "It was about 4% under the measured density in 32 chalcogenide glasses and films.", "g_per_cm3": 5.51}, "thermal_conductivity": {"method": "Calculated by the harmonic theory of Allen and Feldman, in r²SCAN+rVV10 without spin, by our plane-wave PAW DFT code. That relaxed the cell's atoms again at its volume, to 0.003 eV/Å, and found its force constants by perturbation theory, at 300 eV and Γ. They were interpolated to 4×4×4 wavevectors, with the long-ranged forces of the Born charges. A mode's diffusivity sums its couplings to the others by the heat flux, and we gave that sum's delta function a Gaussian's standard deviation of 0.3 meV, which is four spacings of the lower half of the modes. The modes have Bose–Einstein statistics, and the structure is frozen at every temperature. Anharmonicity, the long free paths of sound waves, any electrons' heat and a film's interfaces are left out.", "known_error": "It usually reads low, and it failed its check on changes. For about 35 chalcogenide glasses and films at room temperature, it gave a median of about 0.75 of the measured value, and 0.6 to 1.15 for eight in ten. Most bulk selenides read about 0.7, as did Ge₂Sb₂Te₅, the best-measured film, while one laboratory's films and two Te-rich glasses mostly read high. It followed the changes among bulk Ge–Ga–Se glasses, but among like tellurides it did worse than assuming none. Other temperatures are unchecked, and many such glasses soften or crystallise below 600 K.", "cautions": ["Some of these results are doubtful; see the notes after them."], "at_300_k_w_per_m_k": 0.175, "along_x_y_and_z_at_300_k_w_per_m_k": [0.185, 0.176, 0.165], "by_temperature_w_per_m_k": {"100 K": 0.161, "150 K": 0.169, "200 K": 0.173, "250 K": 0.174, "300 K": 0.175, "400 K": 0.176, "500 K": 0.177, "600 K": 0.177}, "notes_on_the_results": {"cautions": ["In this cell, some interpolated modes away from Γ are imaginary, and are left out."]}}, "dielectric_response": {"method": "Perturbation theory in r²SCAN+rVV10 by our DFT code, on one shifted k-point, with the ions' part from the harmonic modes at Γ. One soft mode can dominate that part in a cell.", "known_error": "These weren't checked against measurements, and defect levels in a quenched cell's gap can inflate them. In 99 chalcogenide cells the electronic constant was a median 6% above that of a method in VASP, and the static one 9%. In this cell, the program warned that the k-points may be too few for this response.", "electronic_dielectric_constant": 19.8, "static_dielectric_constant": 61.2, "mean_born_charges_e": {"Sb": 3.18, "Se": -2.38, "Te": -2.19}}, "notes_on_the_results": {"remarks": ["1 of the 6 melts showed Bragg peaks at first, and ended amorphous only when cooled again, faster."]}, "run_times": ["r²SCAN+rVV10 relaxation, perturbation theory with a field and Allen–Feldman sums in our DFT code (100 atoms): 2,826 s on 16 vCPUs (AMD EPYC)."]}